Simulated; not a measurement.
{"formula": "ZnSb", "space_group": "Pbca", "property": "point defect", "of": {"defect": "Sb vacancy"}, "method": {"name": "r²SCAN supercell at one k-point, searched from several starting structures in PBEsol, corrected for its size, and set against HSE06's band edges", "program": "VASP 6.6.1, with our DFT code for the band edges and the permittivity, and pydefect 0.10.1 for the correction", "known_error": "This sort of defect wasn't checked systematically, but donors' levels deeper than 0.1 eV were 0.4 eV from measured ones on average, and anion vacancies' 0.6 eV; formation energies were 0.5 eV off for Schottky and Frenkel pairs, nearly all in halides, and a like calculation of neutral oxygen vacancies was 0.8 eV off."}, "notes": ["Charges from +3 to −3 were calculated, in a supercell of 48 atoms whose images lie 9.9 Å apart. There, at one mean-value k-point, away from Γ, VASP relaxed 18 defect structures with PBEsol, and then, with r²SCAN, the best at each charge that the defect held. A relaxation stops, often at its first step in the second functional, once it is predicted to gain under 4 meV more in the first or 8 meV in the second, and that gain is counted. One that runs out of steps may have up to 50 meV left. The size correction (after Kumagai and Oba) uses a static permittivity of 24 to 30 by axis.", "The band edges are HSE06's, by our DFT code, 0.6 eV apart. Aligned by the mean electrostatic potential, HSE06's valence-band top lies 0.13 eV below r²SCAN's, and its conduction-band bottom 0.14 eV above r²SCAN's, whose gap is 0.35 eV with the supercell's settings. These values leave out spin–orbit coupling, which narrows the ground state's gap by 0.02 eV. Unless it is said below, a deep level stays put while those edges move, so its depth changes by that edge's shift."], "caution": "Some of these results are doubtful; see the notes after them.", "structure": {"cell": {"a": 6.218, "b": 7.732, "c": 8.136}, "sites": [["Zn", "8c", 0.0366, 0.1041, 0.1267], ["Sb", "8c", 0.1416, 0.5832, 0.8913]], "relaxed_in": "r²SCAN", "starting_structure": "a measured one from the Crystallography Open Database"}, "values": {"stable_charges": null, "transition_levels": null, "formation_energy_with_fermi_level_at_valence_band_top_eV": null, "formation_energy_with_fermi_level_in_mid_gap_eV": null}, "ground_state": {"method": "r²SCAN", "program": "our DFT code", "energy_above_hull_meV_per_atom": 1, "magnetic_order": "none"}, "notes_on_the_results": {"notes": ["The defect's levels aren't settled, since at a charge of −1 the whole cell rearranged. Started from the same rearrangement, the perfect supercell gains nothing that matters in PBEsol, so the rearrangement is the defect's own, and reaches too far for this cell.", "The study goes on without counting those runs of the defect, so none of the numbers below is settled. As the Fermi level rises through the gap, the defect's charge goes from +1 to −3. (+1/−3) isn't settled: at a charge of 0, a further hole may well be held like the one before it, but this method can't show by how much. The charge of +1 may not be stable at all, since the state at a charge of −1 may lie lower.", "At a charge of +1, its 4 nearest Zn (at first 2.66 to 2.85 Å away) move by 0.3 to 0.7 Å outwards, and its nearest Sb (at first 2.81 Å away) moves about 0.65 Å inwards. At a charge of −3, one Zn atom nearby moves 3.0 Å, into the empty site, and then has 3 Zn at 2.44 to 2.60 Å and 1 Sb at 2.73 Å.", "Formation energy, not settled: 1.03 eV with the Fermi level in mid-gap (1.70 eV at the valence-band top and 0.10 eV at the conduction-band bottom), under the conditions of growth that favour the defect most, with a chemical potential, counted from the element at 0 K, of −0.15 eV for Sb, in equilibrium with elemental Zn and solid ZnSb₂ (structure by analogy).", "At a charge of −1 at least one starting structure didn't settle, or rearranged the whole cell, and is left out.", "These further numbers aren't settled. Another state at a charge of −1 isn't counted, since the whole cell rearranged. If it is counted, then by r²SCAN's own states, at +1, 0, −1 and −3, the metastable (0/−1) lies 0.04 eV above the valence-band top, (+1/−3) lies 0.07 eV above the valence-band top and the uncounted state at a charge of −1 misses being stable by 0.26 eV.", "At a charge of −3 it has in effect become Zn on Sb's site beside a vacancy of Zn. No barrier to that change was calculated, so a plain vacancy may persist, with other levels. Only the nearest neighbours are listed, so longer bonds may be left out.", "Another form of this crystal is 2 meV per atom lower, so this one may be unstable to a distortion that this supercell can't hold.", "The remaining notes are on the crystal's structure and ground state.", "In r²SCAN, a gap as narrow as this crystal's is often half the real one, or less."]}, "run_times": {"this_property": ["Our DFT code, r²SCAN single point (16 atoms, 24 k-points): 13 s on 4 vCPUs (AMD EPYC).", "Our DFT code, HSE06 single point with band energies (16 atoms, 54 k-points, bands at 8 k-points): 8.9 min on 16 vCPUs (AMD EPYC).", "Our DFT code, r²SCAN single point with band energies (16 atoms, 54 k-points, bands at 4 k-points): 18 s on 4 vCPUs (AMD EPYC).", "Our DFT code, r²SCAN DFPT Γ-point phonons, permittivity and Born charges with their ground state (16 atoms, 96 k-points, 8×8×8 k-mesh for the density and further k-points of its own for the field's response): 6.2 min on 16 vCPUs (AMD EPYC).", "pydefect, finite-size charge corrections, 20 runs: 2 to 3 s each on 4 vCPUs, summing to 47 s.", "Its runs, timed or not, include those on the perfect crystal, and any on an element, but not those behind its hull of competing phases."]}}